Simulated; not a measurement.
{"formula": "PrBr3", "space_group": "P6_3/m", "property": "Seebeck coefficient against doping and temperature", "of": {"carriers": "holes"}, "method": {"name": "Boltzmann equation at a constant relaxation time, on r²SCAN's bands with spin–orbit coupling and without rVV10", "program": "VASP 6.6.1 and BoltzTraP2 26.3.1", "known_error": "In our only tests with gaps over 1 eV in r²SCAN, on three oxides and TiCoSb, whose gaps reach 2.2 eV, it fell short of all 14 measured coefficients, typically by a third."}, "notes": ["The bands are VASP's, with its own PAW files, since our DFT code can't give spin–orbit coupling with the PAW files that we made to hold 4f in the core. So their gap without the coupling can differ from the ground state's.", "BoltzTraP2 interpolated the bands from 40 k-points that symmetry leaves distinct, and misses further points near the edges by about 3 meV.", "Each mass is that of one parabolic band with as many holes and the same conductivity or Seebeck coefficient.", "The values without an axis are for grains of all orientations side by side.", "While one sign of carrier conducts, the coefficient depends on how the relaxation time changes with energy, and not on its length. The second set of values has scattering in proportion to the density of states, which in doped crystals missed measurements by more, nearly always falling short, and sometimes had the wrong sign.", "Doping only moves the Fermi level in the static crystal's bands, which is crude at 10²¹ per cm³. Phonon drag and polarons are left out, and whether the crystal can be so doped or so heated isn't calculated.", "The remaining notes are on the crystal's structure and ground state.", "Pr is calculated as trivalent, with its 4f electrons held in the core, so their moment and levels are left out. Its PAW file is pslibrary's, regenerated with an added f projector that was set by agreement with VASP.", "The gap in r²SCAN+rVV10 is usually too narrow, but the 4f levels that are left out, above all Pr's and Tb's, can really lie inside a wide gap, and make the real one narrower still."], "caution": "Some of these results are doubtful; see the notes after them.", "values": {"net_doping_per_cm3": [1e+18, 1e+19, 1e+20, 1e+21], "seebeck_coefficient_microvolt_per_K": {"300 K": [606, 410, 229, 89], "600 K": [719, 521, 326, 148], "900 K": [773, 575, 378, 188]}, "seebeck_coefficient_with_scattering_by_density_of_states_microvolt_per_K": {"300 K": [486, 292, 130, 25], "600 K": [622, 425, 234, 79], "900 K": [695, 497, 301, 125]}, "seebeck_coefficient_by_axis_microvolt_per_K": {"a": {"300 K": [600, 405, 226, 85], "600 K": [713, 515, 320, 139], "900 K": [768, 569, 372, 183]}, "c": {"300 K": [615, 418, 234, 95], "600 K": [729, 531, 336, 159], "900 K": [781, 582, 385, 194]}}, "conductivity_over_relaxation_time_1e18_per_ohm_m_s": {"300 K": [0.014, 0.14, 1.3, 10], "600 K": [0.01, 0.1, 1.0, 8.4], "900 K": [0.0079, 0.079, 0.78, 6.9]}, "conductivity_over_relaxation_time_by_axis_1e18_per_ohm_m_s": {"a": {"300 K": [0.013, 0.13, 1.2, 9.5], "600 K": [0.0092, 0.091, 0.89, 7.3], "900 K": [0.0069, 0.068, 0.67, 5.8]}, "c": {"300 K": [0.016, 0.15, 1.5, 12], "600 K": [0.012, 0.12, 1.2, 11], "900 K": [0.0099, 0.099, 0.98, 8.9]}}, "fermi_level_below_the_valence_band_top_eV": {"300 K": [-0.11, -0.05, 0.02, 0.13], "600 K": [-0.29, -0.17, -0.05, 0.09], "900 K": [-0.51, -0.33, -0.15, 0.05]}, "conductivity_mass_in_electron_masses": {"300 K": [2.0, 2.1, 2.2, 2.7], "600 K": [2.8, 2.8, 2.8, 3.4], "900 K": [3.6, 3.6, 3.6, 4.1]}, "seebeck_mass_in_electron_masses": {"300 K": [2.4, 2.4, 2.7, 3.1], "600 K": [2.9, 2.9, 2.9, 3.0], "900 K": [2.9, 2.9, 2.9, 2.9]}, "highest_power_factor_over_relaxation_time_1e10_W_per_m_K2_s": {"300 K": 9.2, "600 K": 19, "900 K": 24}, "doping_at_that_power_factor_per_cm3": {"300 K": 5e+20, "600 K": 8e+20, "900 K": 1e+21}, "seebeck_coefficient_at_that_power_factor_microvolt_per_K": {"300 K": 130, "600 K": 167, "900 K": 188}, "gap_of_these_bands_eV": 3.7}, "structure": {"cell": {"a": 7.938, "c": 4.435}, "sites": [["Pr", "2c", "1/3", "2/3", 0.25], ["Br", "6h", 0.3842, 0.0859, 0.25]], "relaxed_in": "r²SCAN+rVV10", "starting_structure": "a measured one from the Crystallography Open Database"}, "ground_state": {"method": "r²SCAN+rVV10", "program": "our DFT code", "energy_above_hull_meV_per_atom": 0, "magnetic_order_without_4f_moments": "none"}, "notes_on_the_results": {"notes": ["The bands have a gap of 3.70 eV, against a gap of 3.89 eV without spin–orbit coupling. The 4f electrons of Pr are held in the core. That leaves out their moments, which would scatter the carriers, and their levels, which may lie in the gap and trap them.", "Within 0.3 eV of their top, the valence bands have maxima at Γ (one valley) and at Γ (one valley, 0.06 eV lower).", "The highest power factor is sought among the dopings of 10¹⁷ to 10²¹ per cm³ that give the coefficient the carriers' own sign, and leave the Fermi level within 0.5 eV of the gap. At 900 K it is still rising at one of those limits.", "The remaining notes are on the crystal's structure and ground state.", "Only estimates put some other structures of this formula higher, so one may still be lower. They rest partly on a stored DFT result in VASP's r²SCAN, shifted by a fit to the scale of our DFT code's r²SCAN+rVV10, and partly on a structure that a learned potential relaxed, and DFT didn't."]}, "run_times": {"this_property": ["VASP, r²SCAN single point, 2 runs (8 atoms): 39 s (36 k-points, light settings) and 1.7 min (112 k-points) on 4 vCPUs.", "VASP, r²SCAN single point with band energies (8 atoms, 45 k-points, bands at 55 k-points): 3.9 min on 4 vCPUs (AMD EPYC).", "VASP, r²SCAN+SOC single point with band energies, 2 runs (8 atoms, 45 k-points): 5.9 min (bands at 35 k-points) and 6.5 min (bands at 25 k-points) on 16 vCPUs (AMD EPYC).", "BoltzTraP2, band interpolation and Boltzmann transport (8 atoms, 14 bands, 40 irreducible k-points): 4 s on 4 vCPUs (AMD EPYC).", "BoltzTraP2, band interpolation and search for valleys (8 atoms, 14 bands, 40 irreducible k-points): 3 s on 4 vCPUs (AMD EPYC).", "Together these used 3.7 vCPU-hours."]}}